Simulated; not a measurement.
{"capacitor": "A film of wurtzite GaN (0001), 8 cation planes thick, at the polar bulk's lattice, between Ti-ended TiN(111) electrodes", "model": "It's a periodic stack at 0 K, which starts as one domain with abrupt, coherent interfaces, though the search may move their outermost anions. One slab of the electrode joins the film's top to the next image's bottom, which shorts the capacitor. The cell's area is 8.8 Å², each plane has 1 of the film's cations, and the electrodes are strained onto it. Unless a change is named, the film starts stoichiometric, in whole bilayers. Polarisation is counted from the flat, layered form's, so it points to the metal-polar face.", "method": "Plane-wave PAW DFT in VASP 6.6.1 at 520 eV, with 16 irreducible k-points, Gaussian smearing of 0.15 eV and no spin. For each face the learned potential PET-MAD proposed structures, from a basin-hopping search of the registry and the outermost atoms' places, at one orientation of the electrode. Where it found several low ones, they were ranked by three DFT steps each, in a film of 6 cation planes whose middle was held as in the bulk. The whole stack's atoms and its third cell vector were then relaxed in r²SCAN+rVV10, with PET-MAD proposing the steps. Every other method is a single point on that structure. A barrier is the distance from the Fermi level to the film's band edge, extrapolated to its outermost cations along the straight line of the electrostatic potential at its middle's atoms, whose slope is the field. In a polar (001) fluorite that line is fitted with a tail from each face, which falls to 31% a plane, so its field is the one that the middle would have without the faces' distortions. r²SCAN+rVV10's edges are those of a crystal that repeats the film's middle, on a Γ-centred mesh and without spin–orbit coupling. Each other method's edges are those, moved by its difference from r²SCAN+rVV10 in the bulk. r²SCAN+rVV10, PBEsol, LDA and RPBE, whose gaps are too small, are each self-consistent in the whole stack. The values with HSE06's edges keep r²SCAN+rVV10's potential and Fermi level in the stack. The polarisation is the Berry phase of the crystal that repeats the middle, and the displacement field adds the electrons' response to the film's field, by PBEsol's optical permittivity. A layer's offset is null where it lacks a fifth or more of the bulk's anions. A contact is a pair within 1.2 times the sum of its covalent radii, and isn't a bond where anions lie between two metals.", "known_errors": "These ideal interfaces miss our marks against measured ones, which are rough, oxidised and full of defects. Our 52 barriers with HSE06's edges are a mean of 0.6 eV (28%) off, counting three that we couldn't calculate as wholly wrong, and their changes between electrodes 0.47 eV (94%), with 71% of signs right. In GaN the Fermi level always came out too near the valence band, by up to 1.2 eV. In our own tests, HSE06 in the whole stack differed from its edges alone by a mean of 0.15 eV, and by up to 0.7 (25%). An electrode twice as thick moved two stacks' barriers by up to 0.07 eV (3%), and Quantum ESPRESSO matched VASP's PBEsol barriers to a mean of 0.01 eV (under 1%). The barriers' changes on switching also miss our mark. Eight are a mean of 0.7 eV (130%) from measured ones, which is worse than guessing no change. SrRuO₃'s screening length on BaTiO₃ is 2.1 and 3.4 times two measured ones. An electrode twice as thick moved two stacks' changes by 0.05 eV (14 and 10%). Faces of nearly the same energy can have very different barriers, and the search can miss a lower one. Between HfO₂, Hf₀.₅Zr₀.₅O₂ and ZrO₂ on one electrode, beyond the usual shift between those films, 30% of the barriers differed by over 0.25 eV (14% of their mean), and the worst by 2.5 eV, which can reverse the change on switching. So such a difference may come from the face that was found, and not from the film or electrode.", "numerical_checks": "The relaxation took 4 DFT points, and left a largest force of 0.026 eV/Å. A single point with spin ended with no moment over 0.05 µB. A finer k-mesh moves PBEsol's barriers by up to 0.008 eV (0.4% of its gap), and the voltage across the film from 0.595 to 0.590 V (by 1%).", "doubts": ["The electrode is strained by up to 6.6%.", "Some of these results are doubtful; see the notes after them."], "the_film's_bulk": {"lattice": "stress-free", "atoms_in_its_cell": 4, "that_cell's_r²SCAN+rVV10_edges_A": [3.181, 3.181, 5.181], "angles_deg": [90.0, 90.0, 120.0], "gaps_eV": {"r²SCAN+rVV10": 2.32, "PBEsol": 1.91, "LDA": 1.96, "RPBE": 2.01, "TASK": 3.0, "HSE06": 3.25}, "the_polar_phase's_r²SCAN+rVV10_polarisation_across_the_film_uC_per_cm2": 133.9, "its_PBEsol_optical_permittivity": 5.9}, "the_electrodes": {"crystal": "rock-salt TiN", "face": "Ti-ended TiN(111)", "r²SCAN+rVV10_bulk_a_b_c_A": [4.222, 4.222, 4.222], "principal_strains_to_fit_the_film_percent": [6.6, 6.6], "atomic_planes": 7, "atoms_in_its_first_plane": {"Ti": 1}}, "on_switching": {"about": "The downward state is the upward one inverted. Each polarity has its own lowest interfaces, so these include any change in their bonding or registry, which a real electrode may not follow. The effective screening length is ε₀ times the barrier's change over the displacement field's, and is negative where that bonding outweighs the imperfect screening.", "either_electrode": {"electron_barrier_with_the_polarisation_pointing_away_less_towards_it_eV": {"the_methods_agree_in_sign": "yes"}}}, "polarised_upwards": {"outcome": "It stays polar, with 101% of the bulk's polarisation across its middle.", "between_the_outermost_cation_planes_A": 18.03, "barriers_at_the_bottom_and_top_eV": {"HSE06's edges on r²SCAN+rVV10's line-up": {"for_electrons": [0.34, 1.14], "for_holes": [2.9, 2.11]}, "r²SCAN+rVV10": {"for_electrons": [-0.03, 0.76], "for_holes": [2.34, 1.54]}, "PBEsol": {"for_electrons": [-0.1, 0.49], "for_holes": [2.0, 1.41]}, "LDA": {"for_electrons": [-0.04, 0.55], "for_holes": [2.0, 1.41]}, "RPBE": {"for_electrons": [-0.09, 0.58], "for_holes": [2.1, 1.43]}, "PBEsol_on_a_finer_k-mesh": {"for_electrons": [-0.11, 0.48], "for_holes": [2.01, 1.42]}}, "r²SCAN+rVV10_in_the_middle": {"upward_polarisation_of_its_structure_at_no_field_uC_per_cm2": 135.6, "upward_displacement_field_uC_per_cm2": 137.9, "strain_across_the_film_percent": -0.1}, "r²SCAN+rVV10_cation_planes_from_the_bottom": {"height_A": [0.0, 2.59, 5.18, 7.77, 10.36, 12.95, 15.56, 18.03], "cations'_offset_above_their_layer's_anions_A": [0.64, 0.65, 0.65, 0.65, 0.65, 0.65, 0.67, -1.0], "that_offset_in_the_bulk_A": [0.64, 0.64, 0.64, 0.64, 0.64, 0.64, 0.64, 0.64], "states_at_the_Fermi_level_per_eV_and_cation": [0.059, 0.0057, 0.00097, 0.00012, 0.00019, 0.0016, 0.0092, 0.016], "cations'_mean_Bader_charge_e": [1.59, 1.61, 1.62, 1.62, 1.62, 1.62, 1.27, 0.88]}, "r²SCAN+rVV10_interfaces": {"bottom": {"outermost_cations_to_the_electrode's_first_plane_A": 2.64, "that_plane's_buckling_A": 0.0, "outermost_non-metals'_heights_beyond_those_cations_A": {"N": [0.64]}, "contacts_from_the_film_to_the_electrode": [{"pair": "N–Ti", "per_nm2": 11.4, "shortest_and_mean_A": [2.01, 2.01]}, {"pair": "Ga–Ti", "per_nm2": 34.2, "shortest_and_mean_A": [3.21, 3.22]}], "Bader_charge_of_the_electrode's_nearer_half_e_per_nm2": 5.53, "outermost_non-metals'_mean_Bader_charges_e": {"N": -1.66}, "search": "PET-MAD relaxed 192 structures, and DFT tried 2. In J/m² over the chosen one they had 0.00, 0.17 in r²SCAN+rVV10, roughly, and 0.00, 0.15 on PET-MAD."}, "top": {"outermost_cations_to_the_electrode's_first_plane_A": 2.4, "that_plane's_buckling_A": 0.0, "outermost_non-metals'_heights_beyond_those_cations_A": {"N": [1.0]}, "contacts_from_the_film_to_the_electrode": [{"pair": "N–Ti", "per_nm2": 34.2, "shortest_and_mean_A": [2.3, 2.31]}, {"pair": "Ga–Ti", "per_nm2": 34.2, "shortest_and_mean_A": [3.02, 3.02]}], "the_film_is_reconstructed_here": "Its last bilayer has flipped over, with N outside its cations, and its outermost cations lie up to 1.8 Å from the bulk's sites.", "Bader_charge_of_the_electrode's_nearer_half_e_per_nm2": 8.73, "outermost_non-metals'_mean_Bader_charges_e": {"N": -1.74}, "search": "PET-MAD relaxed 192 structures, and DFT tried 2. In J/m² over the chosen one they had 0.00, 0.28 in r²SCAN+rVV10, roughly, and 0.00, 0.14 on PET-MAD."}}, "r²SCAN+rVV10_structure": {"formula": "Ga8N11Ti4", "cell_A": [[3.181, 0.0, 0.0], [-1.591, 2.755, 0.0], [0.009, 0.014, 29.816]], "atoms_x_y_z_A": "Ti 1.59 2.74 -4.82; N 1.59 0.91 -3.60; Ti 0.00 1.83 -2.64; N 0.00 1.84 -0.64; Ga 0.00 0.01 0.00; N 0.00 0.00 1.95; Ga 1.59 0.92 2.59; N 1.59 0.92 4.53; Ga 0.00 0.00 5.18; N 1.59 2.75 7.12; Ga 1.59 0.92 7.77; N 1.58 0.91 9.71; Ga 1.58 2.75 10.36; N -1.59 2.75 12.30; Ga 1.59 0.92 12.95; N 1.59 0.91 14.89; Ga 1.59 2.75 15.56; Ga -1.58 2.75 18.03; N 1.61 0.92 19.04; Ti 0.01 1.84 20.43; N -1.58 2.75 21.48; Ti 1.60 0.92 22.64; N 0.01 1.84 23.84"}}, "notes_on_the_results": {"doubts": ["In this stack, in r²SCAN+rVV10 a band edge at a face is past the Fermi level, so carriers have spilled into the film. "]}, "run_times": ["r²SCAN+rVV10 relaxation of the film's bulk crystal in VASP (4 atoms): 376 s on 32 vCPUs (AMD EPYC).", "r²SCAN+rVV10, PBEsol, LDA, RPBE, TASK band edges of the film's bulk crystal in VASP (4 atoms): 32 s on 32 vCPUs (AMD EPYC).", "HSE06 band edges of the film's bulk crystal in VASP (4 atoms): 191 s on 32 vCPUs (AMD EPYC).", "r²SCAN+rVV10 Berry phases and PBEsol optical permittivity of the film's bulk crystal in VASP (4 atoms): 230 s on 32 vCPUs (AMD EPYC).", "r²SCAN+rVV10 relaxation of an electrode's bulk crystal in VASP (8 atoms): 752 s on 16 vCPUs (AMD EPYC).", "search for an interface's structure with the learned potential PET-MAD, 2 runs (15 atoms): 65 to 83 s each on 32 vCPUs (AMD EPYC).", "first relaxation of a capacitor with the learned potential PET-MAD, 4 runs (19 to 23 atoms): 10 to 15 s each on 8 vCPUs (AMD EPYC, Intel Xeon).", "r²SCAN+rVV10 relaxation of a capacitor in VASP, with steps from PET-MAD, 4 runs (19 to 23 atoms): 328 to 614 s each on 32 vCPUs (AMD EPYC, Intel Xeon).", "r²SCAN+rVV10 single point of a capacitor in VASP, with Bader charges by critic2 (23 atoms): 204 s on 32 vCPUs (AMD EPYC).", "PBEsol, LDA, RPBE single points of a capacitor in VASP (23 atoms): 192 s on 32 vCPUs (AMD EPYC).", "PBEsol single point of a capacitor in VASP (23 atoms): 142 s on 32 vCPUs (AMD EPYC).", "r²SCAN+rVV10 single point of a capacitor with spin in VASP (23 atoms): 477 s on 32 vCPUs (AMD EPYC).", "single points of a capacitor in VASP, with no result: 259 s on 32 vCPUs (AMD EPYC).", "r²SCAN+rVV10 band edges and Berry phase of a crystal that repeats the film's middle in VASP (4 atoms): 41 s on 32 vCPUs (AMD EPYC)."]}